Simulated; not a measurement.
{"formula": "C10H12S4", "space_group": "P-1", "property": "phonon spectrum", "method": {"name": "harmonic phonons by finite displacements in r²SCAN+rVV10", "program": "The DFT code for the forces and phonopy 4.13 for the interpolation, with our own scripts for the force constants and sums", "known_error": "In our tests of r²SCAN on insulators without moments, the highest optical frequency at Γ, without any longitudinal shift, was typically 1.3% from the measured one (91 crystals) and the entropy at 298 K 1.2% (62), with nine in ten within about 6 and 4%, but one soft polar mode was 30% too low."}, "notes": ["The force constants are from frozen waves at 8 distinct wavevectors, on a superlattice that is at least 11 Å across.", "The LO–TO splitting is from Born charges and ε∞ found by perturbation theory with r²SCAN.", "The optical frequencies at Γ are without the shift of the longitudinal modes.", "The sums over the modes are given whether or not the crystal survives to each temperature, and leave out anharmonicity and thermal expansion.", "The low modes, which move whole molecules or free atoms against one another, weren't tested against measurement.", "An instability between the calculated wavevectors could be missed, as could a weak one to a uniform strain.", "The Debye temperature is that of a Debye spectrum with the same mean frequency, and can lie far from the usual one, which rests on the sound waves.", "Wavevectors q are in the reciprocal axes of the conventional cell."], "caution": "Some of these results are doubtful; see the notes after them.", "structure": {"cell": {"a": 5.945, "b": 6.604, "c": 7.619, "alpha": 106.43, "beta": 102.83, "gamma": 97.73}, "sites": [["C", "2i", 0.0064, 0.0695, 0.2575], ["C", "2i", 0.0444, 0.1428, 0.7671], ["C", "2i", 0.1569, 0.7988, 0.8098], ["C", "2i", 0.2726, 0.2984, 0.8735], ["C", "2i", 0.3935, 0.9908, 0.4401], ["H", "2i", 0.1126, 0.749, 0.9255], ["H", "2i", 0.1489, 0.6537, 0.6935], ["H", "2i", 0.2541, 0.4189, 0.9992], ["H", "2i", 0.3385, 0.8901, 0.8604], ["H", "2i", 0.3345, 0.3847, 0.7844], ["H", "2i", 0.4085, 0.2158, 0.9213], ["S", "2i", 0.1862, 0.7462, 0.3299], ["S", "2i", 0.2972, 0.2095, 0.3818]], "relaxed_in": "r²SCAN+rVV10", "starting_structure": "a measured one from the Crystallography Open Database"}, "values": {"has_imaginary_modes": null, "highest_frequency_cm-1": 3135, "optical_frequencies_at_gamma_cm-1": [50, 63, 91, 98, 101, 118, 128, 145, 158, 177, 180, 188, 210, 225, 239, 257, 285, 290, 324, 330, 342, 389, 447, 484, 487, 487, 507, 509, 511, 559, 571, 747, 751, 790, 870, 939, 944, 994, 1038, 1038, 1049, 1054, 1102, 1102, 1104, 1112, 1188, 1188, 1383, 1386, 1395, 1407, 1444, 1449, 1451, 1452, 1460, 1460, 1474, 1478, 1549, 1652, 1660, 2997, 3000, 3009, 3010, 3061, 3062, 3069, 3069, 3118, 3118, 3134, 3134], "highest_longitudinal_frequency_at_gamma_cm-1": 3135, "frequencies_at_zone_boundary_cm-1": {"q = (1/2, 0, 0)": [25, 46, 53, 53, 62, 101, 105, 109, 115, 120, 149, 151, 171, 183, 185, 206, 225, 247, 258, 281, 290, 323, 330, 341, 388, 449, 484, 486, 489, 507, 509, 511, 560, 571, 748, 751, 793, 870, 942, 943, 994, 1037, 1040, 1048, 1055, 1100, 1102, 1107, 1112, 1186, 1191, 1382, 1387, 1399, 1410, 1445, 1448, 1452, 1453, 1457, 1462, 1476, 1479, 1550, 1651, 1661, 2997, 3000, 3010, 3010, 3060, 3063, 3069, 3069, 3118, 3118, 3134, 3135], "q = (1/2, 0, 1/2)": [28, 55, 56, 78, 87, 99, 102, 110, 112, 118, 143, 151, 171, 174, 191, 207, 218, 245, 252, 285, 287, 324, 328, 345, 386, 449, 481, 485, 492, 507, 507, 512, 564, 565, 748, 752, 792, 870, 941, 944, 994, 1036, 1041, 1048, 1055, 1100, 1102, 1104, 1113, 1186, 1190, 1383, 1387, 1399, 1406, 1444, 1448, 1452, 1453, 1457, 1463, 1476, 1478, 1550, 1652, 1660, 2997, 3000, 3009, 3010, 3061, 3062, 3068, 3069, 3118, 3118, 3134, 3134], "q = (0, 1/2, 0)": [32, 40, 52, 66, 74, 85, 94, 95, 118, 134, 150, 155, 164, 170, 191, 224, 229, 238, 245, 283, 293, 326, 327, 339, 388, 446, 480, 484, 493, 505, 509, 512, 562, 568, 746, 751, 789, 870, 944, 945, 993, 1030, 1038, 1053, 1060, 1102, 1103, 1104, 1109, 1189, 1190, 1375, 1387, 1401, 1406, 1447, 1448, 1450, 1452, 1461, 1466, 1470, 1478, 1549, 1651, 1661, 2998, 3000, 3009, 3010, 3060, 3064, 3067, 3069, 3118, 3119, 3133, 3135], "q = (0, 0, 1/2)": [40, 47, 52, 61, 63, 88, 96, 109, 113, 130, 143, 157, 170, 177, 191, 210, 217, 240, 255, 277, 298, 325, 330, 345, 387, 449, 481, 487, 490, 508, 509, 510, 564, 565, 748, 751, 791, 870, 938, 946, 994, 1037, 1039, 1048, 1055, 1101, 1102, 1105, 1113, 1187, 1189, 1383, 1385, 1395, 1408, 1444, 1450, 1450, 1454, 1458, 1461, 1475, 1478, 1550, 1650, 1661, 2998, 3000, 3010, 3010, 3060, 3063, 3068, 3069, 3118, 3118, 3134, 3135], "q = (1/2, 1/2, 1/2)": [43, 63, 75, 77, 82, 93, 101, 109, 113, 122, 150, 156, 164, 165, 199, 212, 226, 243, 246, 284, 288, 324, 328, 335, 387, 447, 483, 488, 489, 504, 510, 511, 562, 568, 747, 752, 790, 870, 943, 947, 994, 1032, 1036, 1054, 1059, 1097, 1103, 1103, 1114, 1187, 1192, 1379, 1388, 1396, 1409, 1444, 1450, 1451, 1453, 1461, 1463, 1472, 1476, 1550, 1652, 1659, 2997, 3000, 3009, 3010, 3060, 3063, 3068, 3069, 3118, 3118, 3133, 3135], "q = (0, 1/2, 1/2)": [44, 50, 61, 68, 73, 91, 93, 106, 116, 125, 146, 159, 160, 170, 201, 214, 225, 238, 248, 281, 295, 325, 328, 337, 388, 447, 484, 486, 488, 505, 508, 512, 561, 569, 747, 750, 789, 870, 944, 946, 994, 1032, 1037, 1054, 1058, 1098, 1102, 1104, 1114, 1189, 1189, 1378, 1385, 1401, 1405, 1446, 1449, 1450, 1453, 1461, 1463, 1471, 1477, 1549, 1651, 1661, 2998, 3001, 3009, 3010, 3061, 3062, 3068, 3069, 3118, 3119, 3133, 3135], "q = (1/2, 1/2, 0)": [60, 66, 67, 77, 78, 93, 98, 105, 110, 121, 151, 157, 160, 165, 193, 221, 227, 244, 245, 276, 295, 325, 326, 337, 387, 448, 479, 483, 498, 504, 509, 512, 564, 567, 748, 751, 790, 870, 944, 947, 994, 1031, 1036, 1054, 1059, 1100, 1103, 1105, 1109, 1184, 1194, 1382, 1386, 1399, 1407, 1443, 1450, 1452, 1454, 1460, 1465, 1470, 1476, 1550, 1651, 1660, 2997, 3001, 3008, 3011, 3062, 3062, 3067, 3069, 3118, 3119, 3133, 3135]}, "dispersion_cm-1": {"(ζ, 0, 0)": {"ζ = 0": [0, 0, 0, 50, 63, 91, 98, 101, 118, 128, 145, 159, 177, 180, 188, 210, 225, 240, 257, 286, 290, 324, 330, 342, 389, 450, 484, 487, 487, 507, 509, 511, 559, 571, 747, 751, 792, 870, 939, 944, 994, 1037, 1038, 1049, 1054, 1102, 1103, 1105, 1112, 1188, 1188, 1383, 1386, 1395, 1407, 1444, 1449, 1451, 1452, 1460, 1460, 1474, 1480, 1549, 1652, 1660, 2997, 3000, 3009, 3010, 3061, 3062, 3069, 3069, 3118, 3119, 3134, 3135], "ζ = 1/4*": [25, 27, 55, 63, 73, 84, 104, 107, 118, 124, 146, 157, 173, 182, 186, 208, 216, 244, 253, 281, 292, 325, 329, 345, 387, 450, 481, 486, 491, 507, 508, 511, 565, 565, 748, 751, 792, 870, 939, 945, 994, 1037, 1040, 1048, 1055, 1100, 1103, 1106, 1112, 1187, 1190, 1382, 1387, 1397, 1409, 1444, 1449, 1452, 1453, 1458, 1462, 1475, 1480, 1550, 1652, 1660, 2997, 3000, 3009, 3010, 3060, 3063, 3069, 3069, 3118, 3118, 3134, 3135], "ζ = 1/2": [25, 46, 53, 53, 62, 101, 105, 109, 115, 120, 149, 151, 171, 183, 185, 206, 225, 247, 258, 281, 290, 323, 330, 341, 388, 449, 484, 486, 489, 507, 509, 511, 560, 571, 748, 751, 793, 870, 942, 943, 994, 1037, 1040, 1048, 1055, 1100, 1102, 1107, 1112, 1186, 1191, 1382, 1387, 1399, 1410, 1445, 1448, 1452, 1453, 1457, 1462, 1476, 1479, 1550, 1651, 1661, 2997, 3000, 3010, 3010, 3060, 3063, 3069, 3069, 3118, 3118, 3134, 3135]}, "(0, ζ, 0)": {"ζ = 0": [0, 0, 0, 50, 63, 91, 98, 102, 118, 128, 145, 158, 177, 180, 188, 210, 225, 239, 257, 285, 290, 324, 330, 342, 389, 447, 484, 487, 487, 507, 509, 511, 559, 571, 747, 752, 790, 870, 939, 944, 994, 1037, 1038, 1049, 1054, 1102, 1102, 1105, 1112, 1188, 1189, 1383, 1386, 1395, 1407, 1444, 1449, 1451, 1452, 1460, 1462, 1474, 1479, 1549, 1652, 1660, 2997, 3000, 3009, 3010, 3061, 3062, 3069, 3069, 3118, 3118, 3134, 3134], "ζ = 1/4*": [16, 37, 47, 51, 70, 87, 95, 98, 117, 131, 148, 157, 170, 175, 189, 218, 227, 239, 251, 284, 292, 326, 329, 340, 388, 447, 482, 485, 491, 506, 509, 511, 560, 570, 746, 751, 790, 870, 941, 945, 993, 1033, 1039, 1051, 1057, 1102, 1103, 1105, 1111, 1188, 1189, 1378, 1387, 1397, 1407, 1446, 1448, 1451, 1452, 1461, 1463, 1473, 1478, 1549, 1652, 1660, 2998, 3000, 3009, 3010, 3060, 3063, 3068, 3069, 3118, 3119, 3134, 3135], "ζ = 1/2": [32, 40, 52, 66, 74, 85, 94, 95, 118, 134, 150, 155, 164, 170, 191, 224, 229, 238, 245, 283, 293, 326, 327, 339, 388, 446, 480, 484, 493, 505, 509, 512, 562, 568, 746, 751, 789, 870, 944, 945, 993, 1030, 1038, 1053, 1060, 1102, 1103, 1104, 1109, 1189, 1190, 1375, 1387, 1401, 1406, 1447, 1448, 1450, 1452, 1461, 1466, 1470, 1478, 1549, 1651, 1661, 2998, 3000, 3009, 3010, 3060, 3064, 3067, 3069, 3118, 3119, 3133, 3135]}, "(0, 0, ζ)": {"ζ = 0": [0, 0, 0, 50, 63, 91, 98, 103, 118, 128, 145, 159, 177, 180, 188, 210, 225, 239, 257, 287, 290, 324, 330, 342, 389, 448, 484, 487, 487, 507, 509, 511, 559, 571, 747, 751, 791, 870, 939, 944, 994, 1037, 1039, 1049, 1054, 1102, 1102, 1105, 1112, 1188, 1188, 1383, 1386, 1395, 1407, 1444, 1450, 1451, 1453, 1460, 1460, 1474, 1479, 1549, 1652, 1660, 2997, 3000, 3009, 3010, 3061, 3062, 3069, 3069, 3118, 3118, 3134, 3135], "ζ = 1/4*": [23, 35, 39, 53, 61, 94, 96, 106, 115, 130, 143, 159, 173, 179, 190, 210, 221, 240, 256, 281, 295, 324, 330, 344, 388, 448, 482, 487, 489, 507, 509, 511, 561, 569, 747, 751, 791, 870, 939, 945, 994, 1037, 1039, 1049, 1055, 1101, 1104, 1104, 1113, 1187, 1189, 1383, 1386, 1395, 1408, 1444, 1450, 1451, 1453, 1459, 1461, 1475, 1478, 1549, 1651, 1661, 2997, 3000, 3009, 3010, 3060, 3063, 3068, 3069, 3118, 3118, 3134, 3135], "ζ = 1/2": [40, 47, 52, 61, 63, 88, 96, 109, 113, 130, 143, 157, 170, 177, 191, 210, 217, 240, 255, 277, 298, 325, 330, 345, 387, 449, 481, 487, 490, 508, 509, 510, 564, 565, 748, 751, 791, 870, 938, 946, 994, 1037, 1039, 1048, 1055, 1101, 1102, 1105, 1113, 1187, 1189, 1383, 1385, 1395, 1408, 1444, 1450, 1450, 1454, 1458, 1461, 1475, 1478, 1550, 1650, 1661, 2998, 3000, 3010, 3010, 3060, 3063, 3068, 3069, 3118, 3118, 3134, 3135]}}, "density_of_states": {"bin_width_cm-1": 200, "percent_of_modes": [19, 13, 12, 4, 5, 13, 4, 13, 3, 0, 0, 0, 0, 0, 2, 14]}, "mean_frequency_cm-1": 1090, "mean_frequency_by_element_cm-1": {"C": 775, "H": 1613, "S": 307}, "debye_temperature_of_the_mean_frequency_K": 2091, "widest_gap_cm-1": 1336, "branch_groups": [{"branches": 10, "range_cm-1": [0, 135], "kinetic_energy_percent": {"S": 45, "C": 38, "H": 16}}, {"branches": 7, "range_cm-1": [142, 229], "kinetic_energy_percent": {"H": 52, "C": 30, "S": 18}}, {"branches": 2, "range_cm-1": [237, 258], "kinetic_energy_percent": {"C": 58, "S": 32}}, {"branches": 2, "range_cm-1": [276, 298], "kinetic_energy_percent": {"C": 73, "H": 24}}, {"branches": 3, "range_cm-1": [323, 345], "kinetic_energy_percent": {"C": 53, "H": 29, "S": 18}}, {"branches": 1, "range_cm-1": [386, 389], "kinetic_energy_percent": {"S": 69, "C": 19, "H": 12}}, {"branches": 1, "range_cm-1": [446, 451], "kinetic_energy_percent": {"S": 80, "C": 18}}, {"branches": 3, "range_cm-1": [479, 498], "kinetic_energy_percent": {"C": 62, "S": 32}}, {"branches": 3, "range_cm-1": [504, 513], "kinetic_energy_percent": {"C": 65, "S": 24, "H": 11}}, {"branches": 2, "range_cm-1": [559, 571], "kinetic_energy_percent": {"C": 49, "S": 42}}, {"branches": 2, "range_cm-1": [746, 752], "kinetic_energy_percent": {"C": 56, "H": 27, "S": 17}}, {"branches": 1, "range_cm-1": [789, 793], "kinetic_energy_percent": {"C": 80, "S": 19}}, {"branches": 1, "range_cm-1": [870, 870], "kinetic_energy_percent": {"C": 77, "S": 22}}, {"branches": 2, "range_cm-1": [938, 947], "kinetic_energy_percent": {"H": 50, "C": 48}}, {"branches": 1, "range_cm-1": [993, 994], "kinetic_energy_percent": {"C": 85}}, {"branches": 2, "range_cm-1": [1030, 1041], "kinetic_energy_percent": {"H": 72, "C": 28}}, {"branches": 2, "range_cm-1": [1048, 1060], "kinetic_energy_percent": {"H": 67, "C": 33}}, {"branches": 4, "range_cm-1": [1097, 1114], "kinetic_energy_percent": {"C": 59, "H": 39}}, {"branches": 2, "range_cm-1": [1184, 1194], "kinetic_energy_percent": {"C": 86, "H": 14}}, {"branches": 2, "range_cm-1": [1375, 1388], "kinetic_energy_percent": {"H": 78, "C": 22}}, {"branches": 2, "range_cm-1": [1395, 1410], "kinetic_energy_percent": {"H": 81, "C": 19}}, {"branches": 8, "range_cm-1": [1443, 1480], "kinetic_energy_percent": {"H": 96}}, {"branches": 1, "range_cm-1": [1549, 1550], "kinetic_energy_percent": {"C": 99}}, {"branches": 1, "range_cm-1": [1650, 1653], "kinetic_energy_percent": {"C": 93}}, {"branches": 1, "range_cm-1": [1659, 1661], "kinetic_energy_percent": {"C": 94}}, {"branches": 2, "range_cm-1": [2997, 3001], "kinetic_energy_percent": {"H": 96}}, {"branches": 2, "range_cm-1": [3008, 3011], "kinetic_energy_percent": {"H": 97}}, {"branches": 4, "range_cm-1": [3060, 3069], "kinetic_energy_percent": {"H": 91}}, {"branches": 2, "range_cm-1": [3117, 3119], "kinetic_energy_percent": {"H": 91}}, {"branches": 2, "range_cm-1": [3133, 3135], "kinetic_energy_percent": {"H": 91}}], "zero_point_energy_meV_per_atom": 202.7, "vibrational_free_energy_meV_per_atom": {"50 K": 202, "100 K": 201, "200 K": 194, "298 K": 184, "600 K": 131, "1000 K": 23}, "vibrational_entropy_J_per_K_mol_atoms": {"50 K": 1.5, "100 K": 4.0, "200 K": 8.5, "298 K": 12.2, "600 K": 21.3, "1000 K": 30.4}, "isochoric_heat_capacity_J_per_K_mol_atoms": {"50 K": 2.5, "100 K": 4.9, "200 K": 8.1, "298 K": 10.5, "600 K": 15.8, "1000 K": 19.5}, "isochoric_specific_heat_at_298_K_J_per_g_K": 1.05, "mean_on_site_force_constant_N_per_m": {"C": 701, "H": 222, "S": 285}, "rms_displacement_along_one_axis_at_298_K_Å": null, "rms_displacement_along_one_axis_at_0_K_Å": null, "rms_displacement_by_axis_at_298_K_Å": null}, "ground_state": {"method": "r²SCAN+rVV10", "program": "dft", "energy_above_hull_meV_per_atom": 149, "magnetic_order": "none"}, "notes_on_the_results": {"notes": ["No mode is imaginary at the wavevectors that were calculated. Between them the interpolation dips to 15i cm⁻¹ in a few modes, which is probably its own error. Calculated directly at q = (1/5, 0, −1/5), where it gave 12i, the lowest mode is 15 cm⁻¹.", "The zone's boundary is listed only where a wave doubles the cell. The softest mode there has 49% of its kinetic energy on S and 46% on C, and moves the atoms mostly along b. H moves furthest.", "The displacements are unsettled and may be far off, and the sums at 50 to 200 K are less sure than the rest, since they rest on the longest waves, which the interpolation makes too soft.", "A mode at Γ or on the zone's boundary is too soft, beside the calculation's noise, to be sure of its frequency or that it's real.", "The dispersion's lines are in the reciprocal axes of the conventional cell, and run from Γ up to the wave that doubles the primitive cell. A point with * is interpolated, which is least sure for the lowest branches, and can make a real mode imaginary. At ζ = 0 the longitudinal modes have their shift for that direction. Here the interpolation may well make the lowest modes too soft.", "The remaining notes are on the crystal's structure and ground state.", "Its volume ends 5% smaller than in the measured structure from which it began. The calculation leaves out thermal and zero-point expansion.", "In our tests on crystals of molecules, so narrow a gap in r²SCAN+rVV10 was typically 25 to 40% narrower than HSE06's, which may itself be too narrow."]}, "run_times": {"this_property": ["r²SCAN+rVV10 single point, 393 runs: from 5 s (26 atoms, 96 k-points) to 1.7 min (130 atoms, 20 k-points) on 16 vCPUs, summing to 2.6 h.", "r²SCAN DFPT permittivity and Born charges with their ground state (26 atoms, 60 k-points, further k-points of its own for the field's response): 15 s on 16 vCPUs (Intel Xeon).", "phonopy, phonon spectrum and thermal properties from given force constants (26 atoms): 65 s on 4 vCPUs (Intel Xeon).", "phonopy, phonon density of states from given force constants (26 atoms): 20 s on 4 vCPUs (Intel Xeon).", "phonopy, phonon dispersion from given force constants (26 atoms): 3 s on 4 vCPUs (Intel Xeon).", "Together these used 41 vCPU-hours."]}}